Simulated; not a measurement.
{"formula": "BaNiO3", "space_group": "P6_3/mmc", "property": "doping limits", "method": {"name": "r²SCAN supercells of the charged native defects, at one k-point, corrected for their size, and set against HSE06's band edges", "program": "VASP 6.6.1, with our DFT code for the band edges and the permittivity, and pydefect 0.10.1 for the correction", "known_error": "Where two crystals' limits differed by 0.75 eV or more, the one with the lower value had reached the higher measured carrier density in 26 of 26 p-type pairs, mostly against three oxides, and 36 of 47 n-type ones, and in wide gaps the limits can be too hopeful by 0.7 eV or more."}, "notes": ["A limit is the Fermi level at which the first of these native defects costs nothing, and says nothing of whether a dopant dissolves or is shallow.", "The remaining notes are on the crystal's structure and ground state.", "The gap in r²SCAN is typically 20 to 30% too narrow, by our tests."], "caution": "Some of these results are doubtful; see the notes after them.", "values": {"host_band_gap_eV": 3.25, "p_type_limit_above_valence_band_eV": 0.95, "n_type_limit_below_conduction_band_eV": 0.02, "growth_for_these_limits": "the best for each doping", "are_only_lower_bounds": true}, "structure": {"cell": {"a": 5.65, "c": 4.779}, "sites": [["Ba", "2c", "1/3", "2/3", 0.25], ["Ni", "2a", 0, 0, 0], ["O", "6h", 0.8533, 0.7066, 0.25]], "relaxed_in": "r²SCAN", "starting_structure": "a measured one from the Crystallography Open Database"}, "ground_state": {"method": "r²SCAN", "program": "our DFT code", "energy_above_hull_meV_per_atom": 0, "magnetic_order": "none"}, "notes_on_the_results": {"notes": ["The limits are from vacancies of Ba, Ni and O; interstitial Ba, Ni and O; the antisites O on Ba, O on Ni, Ba on O, Ni on O, Ni on Ba and Ba on Ni. Net charges are in brackets, with any spin. With its electrons paired, each is taken at its usual charges, or, if it has none, at growing charges of both signs, up to one that is too great for it, and beyond 4 only as far as its ions' full charges lead. Unpaired electrons are tried where one of those states has a level for them. A listed state needn't be the defect's stable one anywhere in the gap, and at a high charge may include carriers that the host traps beside it. High spins are tried on an added Ni atom, but seldom on those around a defect. The supercell has 60 atoms, and its images lie 9.6 Å apart. There, at one mean-value k-point, away from Γ, VASP relaxed 100 defect structures with PBEsol, and then, with r²SCAN, each defect's best at each charge that it held. A relaxation stops, often at its first step in the second functional, once it is predicted to gain under 4 meV more in the first or 8 meV in the second, and that gain is counted. One that runs out of steps may have up to 50 meV left. The size correction (after Kumagai and Oba) uses a static permittivity of 12 to 103 by axis.", "Aligned by the mean electrostatic potential, HSE06's valence-band top lies 1.19 eV below r²SCAN's, and its conduction-band bottom 0.45 eV above r²SCAN's, whose gap is 1.61 eV with the supercell's settings. In compounds of Ni, HSE06's gap may err either way, and the limits with it, which we haven't checked. The chemical potentials are bounded by the crystal's competing phases, calculated in our DFT code with r²SCAN at 0 K, and by O₂ at 1000 K and 1 bar, with free energies from CODATA and the NIST-JANAF tables. Any lower form of its own formula is ignored.", "p-type limit: 0.95 eV, counted from the valence-band top into the gap. With the Fermi level there, the O vacancy (2+) costs nothing. This is in the growth that favours p-type doping most, with chemical potentials, counted from the elements at 0 K, of −4.42 eV for Ba, −2.07 eV for Ni and −1.10 eV for O, in equilibrium with O₂ gas at 1000 K and 1 bar and solid BaO from the Materials Project.", "In that growth, with the Fermi level at the valence-band top, the formation energies, in the order in which the donors would pin it, are −1.90 eV for the O vacancy (2+), −0.78 eV for the O vacancy (+, spin 1/2), −0.99 eV for interstitial Ni (2+, spin 1), −1.47 eV for Ba on O (4+), −1.41 eV for Ni on O (4+), −0.54 eV for Ba on O (3+, spin 1/2), 0.75 eV for Ni on O (2+, spin 1), 1.10 eV for Ba on O (2+), 0.95 eV for interstitial Ni (+, spin 1/2), 2.45 eV for Ni on O (+, spin 3/2) and 3.58 eV for Ba on O (+, spin 1/2). For interstitial Ba (2+) there is only a rough estimate from PBEsol, by which it would pin the Fermi level later. Around the O vacancy (2+), its 2 nearest Ni (at first 1.87 Å away) move about 0.1 Å outwards.", "n-type limit: 0.02 eV, counted from the conduction-band bottom into the gap. With the Fermi level there, the Ni vacancy (4−) and Ni on O (4−, spin 2) cost nothing. By HSE06's edges that is too near the edge to tell whether n-type doping is hindered. This is in the growth that favours n-type doping most, with chemical potentials, counted from the elements at 0 K, of −5.29 eV for Ba, −1.20 eV for Ni and −1.10 eV for O, in equilibrium with O₂ gas at 1000 K and 1 bar.", "In that growth, with the Fermi level at the conduction-band bottom, the formation energies, in the order in which the acceptors would pin it, are −0.07 eV for the Ni vacancy (4−), −0.07 eV for Ni on O (4−, spin 2), 0.23 eV for the Ba vacancy (2−), 0.69 eV for Ni on O (3−, spin 1/2), 1.05 eV for the Ni vacancy (3−, spin 1/2), 2.16 eV for O on Ni (4−), 2.93 eV for O on Ni (3−, spin 1/2), 1.96 eV for Ni on O (2−, spin 1), 2.49 eV for O on Ba (2−), 1.72 eV for interstitial O (−, spin 1/2), 3.99 eV for O on Ni (2−), 2.91 eV for Ni on O (−, spin 1/2), 6.99 eV for Ba on Ni (2−), 5.32 eV for O on Ni (−, spin 1/2), 5.95 eV for Ba on O (−, spin 1/2) and 8.10 eV for Ba on Ni (−, spin 1/2). Around the Ni vacancy (4−), its 6 nearest O (at first 1.87 Å away) move about 0.25 Å outwards.", "Interstitial Ni (4+), interstitial Ni (3+), O on Ba (2+), O on Ba (+), O on Ni (2+), O on Ni (+), Ni on O (6+), Ni on O (3+), Ni on O (5+), Ni on Ba (2+), Ni on Ba (+) and O on Ba (−) are left out, since each doesn't hold that charge here, and takes electrons from the valence band or from distant atoms. Interstitial O (2−), O on Ba (4−), O on Ba (3−), O on Ni (6−), O on Ni (5−) and Ba on O (2−) are left out, since each doesn't hold that charge here, and gives electrons to the conduction band or to distant atoms. Whether a defect holds a charge was tested only in PBEsol or r²SCAN, so a state that is left out might be held with the Fermi level between r²SCAN's band edge and HSE06's. Both limits lie beyond r²SCAN's own band edges, so such a state could pin the Fermi level sooner.", "A self-trapped electron in the perfect crystal, which isn't counted here, costs nothing with the Fermi level 0.64 eV below the conduction-band bottom, so by this method it pins the Fermi level there first."]}, "run_times": {"this_property": ["Our DFT code, r²SCAN single point (10 atoms, 80 k-points): 6 s on 4 vCPUs (AMD EPYC).", "Our DFT code, HSE06 single point with band energies (10 atoms, 80 k-points, bands at 2 k-points): 32 s on 16 vCPUs (AMD EPYC).", "Our DFT code, r²SCAN single point with band energies (10 atoms, 150 k-points, bands at 4 k-points): 6 s on 4 vCPUs (AMD EPYC).", "Our DFT code, r²SCAN DFPT Γ-point phonons, permittivity and Born charges with their ground state (10 atoms, 150 k-points, further k-points of its own for the field's response): 18 s on 16 vCPUs (AMD EPYC).", "Our DFT code, r²SCAN DFPT Γ-point phonons with their ground state (10 atoms, 576 k-points): 37 s on 16 vCPUs (AMD EPYC).", "pydefect, finite-size charge corrections, 138 runs: 2 to 3 s each on 4 vCPUs, summing to 6.4 min.", "Its runs, timed or not, include those on the perfect crystal, and any on an element, but not those behind its hull of competing phases."]}}